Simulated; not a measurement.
{"property": "XPS core-level shifts at a defect", "host": "α-Al₂O₃", "formula": "Al2O3", "space_group": "R-3c", "defect": "C on a site of Al", "symbol": "C_Al(+1)", "charge": 1, "series": ["Core-level shifts of the host's atoms around a guest on a site of Al in α-Al₂O₃"], "method": "Every value is calculated by DFT, and not measured, in the plane-wave PAW program VASP 6.6.1. The cell has 190 sites, on a lattice from r²SCAN in our DFT code, with one mean-value k-point, a cutoff of 410 eV and the PAW files Al_GW, C and O. The start is the lowest state of this charge in an earlier search of many sites, shapes and spins, in r²SCAN and HSE06. Its relaxation is in the meta-GGA r²SCAN, as a closed shell. That state's bonds, charges and core levels are used to choose at most three atoms, within 5.5 Å of the defect. On that structure, r²SCAN, the screened hybrid HSE06 and the GGA PBEsol give each one's binding energy as the difference of two total energies (ΔSCF), without and with a whole core hole. Its electron leaves the cell, the valence electrons relax, and the atoms and the other core electrons are held. The hole has no spin, and there is no spin–orbit coupling. Such an energy holds a constant of the PAW file, so only its shift is given, from a reference in the same supercell. Our own code aligns each cell with the perfect one by its far atoms' core levels, and takes out the potential of a charged defect's images, as Kumagai and Oba's point charges (Phys. Rev. B 89, 195205) in the crystal's calculated static permittivity. Bader charges are from critic2, with the smooth valence density summed in the whole density's basins, so they can differ from all-electron ones. The warm-ups start from neutral atoms' density, which in a charged cell draws a harmless warning from VASP's mixer (BRMIX).", "definitions": "A positive shift is to a higher binding energy. It's that between two peaks of one sample, with one Fermi level, in the limit of few defects. A defect that moves the Fermi level also moves all the peaks together, which isn't counted. A charged defect's own potential is counted, with no screening by free carriers or by a nearby defect of the other sign. The initial-state part is from the Kohn–Sham core level in the ground state, and the screening part is the rest, which is negative where the electrons screen the hole better than at the reference. The final state is the one that an SCF with a closed shell reached, and there are no satellites, widths or intensities. Few atoms lie beside a dilute defect, so a shift doesn't show that its peak could be seen. A small v is a vacancy.", "lab_check": "This method missed its lab check, whose mark was a mean miss of 25%. On 36 shifts of a host's atom with one or two known bonds changed, r²SCAN's mean miss was 0.63 eV, or 56% of the measured shifts' mean size (59% in HSE06 and 52% in PBEsol). Of the 34 that were measured at 0.3 eV or more, it gave 33 the right sign and 1 almost no shift, but it gave the smaller shift of Si–H in silicon the wrong sign. All are lines of O, C, Si, Ge or As, so no metal's line was checked, and none was measured at a lone defect in a bulk crystal. They are of the same bond at a surface, at an interface or in a film, where its strain, screening and charge differ. Our shift was too large in 13 of the 14 where our defect was charged (mostly O–H), and too small in 15 of the 22 where it was neutral. On 6 shifts between two forms of a guest, mostly in heavily doped or implanted samples, r²SCAN's mean miss was 2.55 eV (89%), with every sign right. Most of that miss is from two shifts in SiO₂ between forms of opposite charge, which it made about 2.5 times too large.", "known_error": "In our tests in r²SCAN, a cell about twice as large moved 35 shifts at 16 charged defects by a mean 0.02 eV (1.5% of their mean size) and at most 0.08, and 12 shifts at 6 neutral ones by a mean 0.04 eV (6%) and at most 0.15, at a deep defect in silicon. A cutoff of 600 eV with harder PAW files for the light elements moved 20 shifts by a mean 0.01 eV (0.7%). Like atoms' core levels in the perfect cells differ by up to 0.04 eV, and mostly by under 0.01, so a shift of under 0.1 eV means little. Searching 61 defects again, with three times the random moves, found a lower state at 7 of their 183 stable charges (4%).", "notes": ["C's own line isn't given, as this defect is the reference for C's other forms in this crystal.", "In our tests on a few gas molecules, the frozen core of this PAW file for Al put two Al 2p shifts a mean 0.15 eV (12%) off all-electron ΔSCF's in PySCF."], "lines": [{"line": "O 1s", "atom": "O4", "which": "the O whose bonds the defect changes most, or one of several such, which is on or near a site of its own, 1.3 Å from the nearest part of the defect", "neighbours_in_r²SCAN": "1 C at 1.30 Å and 1 Al at 2.01 Å", "Bader_charge_in_r²SCAN_e": -1.38, "against": "the line of O in the perfect crystal", "shift_eV": {"r²SCAN": 2.84, "HSE06": 2.85, "PBEsol": 2.7}, "agreement_between_methods": "The three methods agree on the sign. They span 0.15 eV, or 5% of their mean size.", "parts_in_r²SCAN_eV": {"initial_state": 2.93, "screening": -0.09}, "alignment_and_images_included_in_r²SCAN_eV": 0.29, "reference_sites_in_r²SCAN": [{"neighbours": "4 Al at 1.86 to 1.97 Å", "Bader_charge_e": -1.67}]}, {"line": "Al 2p", "atom": "Al17", "which": "the Al whose bonds the defect changes most, or one of several such, which is on or near a site of its own, 3.1 Å from the nearest part of the defect", "neighbours_in_r²SCAN": "6 O at 1.79 to 2.26 Å", "Bader_charge_in_r²SCAN_e": 2.5, "against": "the line of Al in the perfect crystal", "shift_eV": {"r²SCAN": 0.66, "HSE06": 0.67, "PBEsol": 0.65}, "agreement_between_methods": "The three methods agree on the sign. They span 0.02 eV, or 3% of their mean size.", "parts_in_r²SCAN_eV": {"initial_state": 0.65, "screening": 0.01}, "alignment_and_images_included_in_r²SCAN_eV": 0.28, "reference_sites_in_r²SCAN": [{"neighbours": "6 O at 1.86 to 1.97 Å", "Bader_charge_e": 2.51}]}, {"line": "O 1s", "atom": "O10", "which": "of the O at and around the defect, the one with the largest negative initial-state shift, which is on or near a site of its own, 2.8 Å from the nearest part of the defect", "neighbours_in_r²SCAN": "3 Al at 1.76 to 1.87 Å", "Bader_charge_in_r²SCAN_e": -1.64, "against": "the line of O in the perfect crystal", "shift_eV": {"r²SCAN": -0.73, "HSE06": -0.73, "PBEsol": -0.7}, "agreement_between_methods": "The three methods agree on the sign. They span 0.03 eV, or 4% of their mean size.", "parts_in_r²SCAN_eV": {"initial_state": -0.87, "screening": 0.14}, "alignment_and_images_included_in_r²SCAN_eV": 0.28, "reference_sites_in_r²SCAN": [{"neighbours": "4 Al at 1.86 to 1.97 Å", "Bader_charge_e": -1.67}]}], "structure_in_r²SCAN": {"shape": "One C lies 0.86 Å from a 6-fold site of Al, with 3 O at 1.30 Å.", "largest_force_eV_per_Å": 0.02, "nearest_and_most_shifted_atoms": {"columns": "atom, x, y and z (Å from the defect's middle), Bader charge (e), and initial-state shift (eV; Al 2p and O 1s) from its own site in the perfect crystal, or for one of the defect's own atoms from its reference", "rows": ["C1 0.000 0.000 0.000 +2.31 –", "O2 -0.655 -1.124 0.030 -1.38 +2.93", "O3 -0.646 1.129 0.030 -1.38 +2.93", "O4 1.301 -0.005 0.030 -1.38 +2.93", "O5 0.761 -1.481 2.173 -1.67 +0.58", "O6 0.903 1.400 2.173 -1.67 +0.58", "O7 -1.664 0.082 2.174 -1.67 +0.58", "O8 0.762 1.351 -2.295 -1.64 -0.87", "O9 -1.551 -0.016 -2.295 -1.64 -0.87", "O10 0.789 -1.336 -2.295 -1.64 -0.87", "Al11 2.384 1.456 0.882 +2.51 +0.76", "Al12 -2.453 1.336 0.882 +2.51 +0.76", "Al13 0.069 -2.792 0.882 +2.51 +0.76", "Al14 0.000 0.000 3.058 +2.51 +0.50", "O15 1.433 2.741 -0.013 -1.67 +0.57", "O16 -3.090 -0.129 -0.013 -1.67 +0.57", "Al17 0.043 2.819 1.370 +2.50 +0.65"]}, "primitive_cell_Å": ["-4.7596 0.0000 0.0000", "2.3798 -4.1219 0.0000", "-2.3798 1.3740 4.3321"], "supercell_matrix": [[-2, -3, -1], [0, 2, -1], [3, 0, -1]], "nearest_image_Å": 12.7}, "run_times": ["r²SCAN relaxation in VASP, with core levels and a triplet's single point (190 atoms): 694 s on 16 vCPUs (AMD EPYC).", "r²SCAN relaxation of the perfect cell in VASP, with core levels and Bader charges (190 atoms): 284 s on 16 vCPUs (AMD EPYC).", "r²SCAN single point in VASP, and its Bader charges in critic2, 2 runs (190 atoms): 224 to 226 s each on 16 vCPUs (AMD EPYC).", "r²SCAN single points without a core hole and with each, in VASP, from a semilocal warm-up, 3 runs (190 atoms): 305 to 660 s each on 16 vCPUs (AMD EPYC).", "HSE06 single point without a core hole, in VASP, from a semilocal warm-up, 2 runs (190 atoms): 979 to 1,161 s each on 16 vCPUs (AMD EPYC).", "HSE06 single point with a core hole, in VASP, from a semilocal warm-up, 5 runs (190 atoms): 806 to 1,133 s each on 16 vCPUs (AMD EPYC, Intel Xeon).", "PBEsol single points without a core hole and with each, in VASP, from a semilocal warm-up, 3 runs (190 atoms): 177 to 304 s each on 16 vCPUs (AMD EPYC).", "PBEsol single point without a core hole, in VASP, from a semilocal warm-up (190 atoms): 63 s on 16 vCPUs (Intel Xeon)."]}